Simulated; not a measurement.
{"formula": "Rb6U2Mo4O21", "space_group": "P-1", "property": "Bader charges", "method": {"name": "r²SCAN, with Bader's analysis of the density", "program": "our DFT code", "known_error": "In our tests on over 100 crystals, our DFT code's and VASP's mean charges of an element differed by 0.01 e in the median, and by about 0.3 e at most, in perchlorates, where our DFT code's match a calculation with all the electrons."}, "notes": ["Sites are numbered by element in the order of the structure's list, and are given only where an element's atoms differ by 0.05 e or more.", "A Bader charge is not an oxidation state: in a salt it's usually smaller, and in an alloy it also counts how the atoms share the space.", "Our own script averages the atoms' charges, and gives any maximum of the density on a bond between two like atoms of a non-metal or metalloid to those atoms.", "The values leave out spin–orbit coupling.", "The remaining notes are on the crystal's structure and ground state.", "Where empty 5f levels set the gap, that in r²SCAN can be far narrower than a hybrid functional's, and we haven't tested it against measurement.", "With spin–orbit coupling a gap in r²SCAN is usually too narrow, so it needn't be nearer the real one than the gap without."], "caution": "The crystal's structure or ground state is in some doubt; see the notes after the results.", "structure": {"cell": {"a": 10.151, "b": 10.174, "c": 13.246, "alpha": 76.83, "beta": 76.2, "gamma": 65.18}, "sites": [["Rb", "2i", 0.0329, 0.281, 0.4305], ["Rb", "2i", 0.1143, 0.333, 0.7764], ["Rb", "2i", 0.1997, 0.9454, 0.9403], ["Rb", "2i", 0.3023, 0.5475, 0.0638], ["Rb", "2i", 0.4147, 0.1353, 0.2199], ["Rb", "2i", 0.4465, 0.725, 0.4308], ["U", "2i", 0.0875, 0.9435, 0.2685], ["U", "2i", 0.2963, 0.6629, 0.7317], ["Mo", "2i", 0.0506, 0.2883, 0.0927], ["Mo", "2i", 0.2605, 0.5, 0.3765], ["Mo", "2i", 0.309, 0.0442, 0.5954], ["Mo", "2i", 0.4777, 0.2361, 0.8631], ["O", "2i", 0.0144, 0.7529, 0.0029], ["O", "2i", 0.081, 0.8696, 0.157], ["O", "2i", 0.0937, 0.5993, 0.8177], ["O", "2i", 0.1087, 0.9998, 0.3816], ["O", "2i", 0.1135, 0.1207, 0.6314], ["O", "2i", 0.1085, 0.8643, 0.7659], ["O", "2i", 0.1588, 0.3862, 0.0295], ["O", "2i", 0.171, 0.1227, 0.1605], ["O", "2i", 0.1796, 0.6951, 0.3612], ["O", "2i", 0.1896, 0.4322, 0.5007], ["O", "2i", 0.2142, 0.4379, 0.2813], ["O", "2i", 0.247, 0.6503, 0.6121], ["O", "2i", 0.3519, 0.0879, 0.4596], ["O", "2i", 0.354, 0.8482, 0.2214], ["O", "2i", 0.3681, 0.6659, 0.8454], ["O", "2i", 0.3735, 0.85, 0.6343], ["O", "2i", 0.377, 0.1201, 0.667], ["O", "2i", 0.3761, 0.401, 0.7851], ["O", "2i", 0.3824, 0.1198, 0.8988], ["O", "2i", 0.4551, 0.4463, 0.3632], ["O", "2i", 0.4819, 0.7274, 0.0268]], "relaxed_in": "r²SCAN", "starting_structure": "a calculated one from the Materials Project"}, "values": {"mean_charges_e": {"Rb": 0.89, "U": 3.07, "Mo": 2.7, "O": -1.06}, "charges_of_unlike_sites_e": {"O1": -1.06, "O2": -1.02, "O3": -1.1, "O4": -0.97, "O5": -1.1, "O6": -1.15, "O7": -1.0, "O8": -1.11, "O9": -1.1, "O10": -1.01, "O11": -1.08, "O12": -0.99, "O13": -1.03, "O14": -1.1, "O15": -1.02, "O16": -1.1, "O17": -1.05, "O18": -1.1, "O19": -1.03, "O20": -1.11, "O21": -1.07}, "mean_basin_volumes_Å3": {"Rb": 26.3, "U": 14.3, "Mo": 11.1, "O": 17.4}}, "ground_state": {"method": "r²SCAN", "program": "our DFT code", "energy_above_hull_meV_per_atom": 0, "magnetic_order": "none"}, "notes_on_the_results": {"notes": ["The remaining notes are on the crystal's structure and ground state.", "The ground state's band edges weren't searched for again with spin–orbit coupling, so its gap with that may be too wide."]}, "run_times": {"this_property": ["Our DFT code, r²SCAN single point with Bader charges (66 atoms, 48 k-points): 86 s on 16 vCPUs (AMD EPYC)."]}}